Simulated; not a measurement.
{"property": "capture of carriers at a defect's level", "host": "β-Ga₂O₃", "formula": "Ga2O3", "space_group": "C2/m", "defect": "Ca on a site of Ga next to N on a site of O", "symbol": "Ca_Ga–N_O", "level": "(-1/-2)", "lies_on": "site 2 of Ga's 2 kinds (6 O at a mean 2.00 Å in the crystal) and site 2 of O's 3 kinds (4 Ga at a mean 2.01 Å in the crystal)", "series": ["Capture at the levels of Ca_Ga–N_O in β-Ga₂O₃", "Capture at the (-1/-2) level of Ca_Ga in β-Ga₂O₃, alone and with a neighbouring defect", "Capture at the (-1/-2) level of N_O in β-Ga₂O₃, alone and with a neighbouring defect"], "method": "Every value is calculated by DFT, and not measured, in our plane-wave PAW DFT code. Each is under its method's name: the screened hybrid HSE06; DD-r²SCAN, which is r²SCAN with a share of 1/ε∞ = 0.265 of unscreened exact exchange; the middle-range hybrid HISS; or plain r²SCAN, whose gap is too narrow. The cell has 170 sites, on r²SCAN's lattice, with one mean-value k-point and smooth cutoffs centred on 510 eV (HSE06 and HISS) and 540 eV (DD-r²SCAN and r²SCAN). Each charge's start came from a search of many sites, shapes and spins in r²SCAN and HSE06, on an earlier build. HSE06 relaxed those starts. To find two states that a downhill path joins, one charge's structure is then given the other charge and relaxed. Each method relaxed both states at those spins, and followed each along the line through the minima, with closed shells kept unpolarised. Lower electronic states were searched for at both minima's structures, and not at the other points. The points take a looser SCF tolerance than the default, which moved a test's energy by under 0.2 meV. Where the carrier leaves its orbital on the defect, the difference of the two curves is extended as a straight line. Levels have Kumagai and Oba's correction (Phys. Rev. B 89, 195205), and count from that method's own band edges. The ions beyond the cell are added, as a second vibration that a point charge displaces, to the relaxation energies, Huang–Rhys factors, light, barriers and cross-sections. Cross-sections follow Alkauskas, Yan and Van de Walle (Phys. Rev. B 90, 075202), on each method's anharmonic curves. All take HSE06's electron–phonon coupling with the bands within 26 meV of the edge, uncorrected for the cell's charge, and a point charge's Sommerfeld factor at HSE06's harmonic mean mass. That analysis is by our own code. There is no spin–orbit coupling, dispersion term, vibrational entropy or narrowing of the gap by vibrations.", "lab_check": {"result": "This kind missed most of the marks that were set before it was compared with measurements. Only its levels passed. The figures are HSE06's, mostly for Si, Ge and GaN, and no gate oxide or silicon nitride was checked.", "levels": "Passed in HSE06 and DD-r²SCAN, and missed in the other two. 55 of 57 were found, and missed by 0.13 eV on average (10% of the gap), and by up to 0.67. DD-r²SCAN's missed by 0.13, HISS's by 0.18 and r²SCAN's by 0.28. Differences within a host missed by 0.14 eV, which is 90% of their mean size, though those over 0.2 eV had the right sign in 93% of pairs. The only three in oxides (Ga₂O₃ and ZnO) were all about 0.4 eV too shallow (34 to 71% of their depth). HSE06's gaps of GaN and AlN are 8% too narrow, and the other hybrids' 5 to 16% too wide. Oxides' gaps may be further off.", "relaxation_energies": "Missed. 20 were too large by 0.17 eV on average (53% of the measured mean), as an offset and not a factor, and the other hybrids' were larger still. In GaN about 0.07 eV of that comes from how the measured ones are defined. Changes within a host were good to 28%, and those over 0.1 eV had the right sign in 96% of pairs. Ten phonon energies were 37% too low, largely as they leave out the ions beyond the cell.", "light": "Missed. All 16 energies were too low, by 0.45 eV on average (17%; DD-r²SCAN's missed by 12% and HISS's by 11%) and by up to 1.3 in ZnO, though changes over 0.2 eV within a host all had the right sign. Ten widths in GaN were within 11% on average, but their order was unreliable.", "cross_sections": "Missed badly. 30 of 44 got a value. The 16 that release under three times their relaxation energy were off by a median factor of 10, and by up to 10⁵. The other 14 were off by a median factor of about 6,000, and by up to 10¹⁰ or more, nearly all too low, as were all 7 at attractive centres.", "barriers": "Missed. The cross-sections' own had a value for only 11, which missed by 0.02 eV on average, or as much as their size. Of the 16 classical barriers on the curves, 8 were under 0.1 eV, and the rest were 0.12 to 2.3 eV. So a high barrier or a small cross-section here doesn't show that the real capture is slow."}, "known_error": "A random sample, of 69 levels of 25 defects, was repeated in HSE06 in a cell about twice as large, at one k-point. In gaps over 2 eV the levels moved by 0.3% of the gap on average, the relaxation energies by 1.5% of their mean and the barriers by 5% of theirs. In narrower gaps those were 1.3%, 7% and 27%, the last mostly in a few cases. Cross-sections typically moved under twofold, but at worst by over 10⁵ (in Ge). By the later, fuller set of those repeats, about one in nine distances between the minima, and one in seven Huang–Rhys factors, moved by 10% or more. Searching 26 crossings in all coordinates changed their barriers by about 20% of their mean, and lowered 5 by over 0.1 eV. In a small cell, VASP's HSE06 repeated 172 sums of the two relaxation energies to 0.3% of their mean in the wider gaps, and to 0.5% in the narrower. In one more it ended in another electronic state, and was 55% higher. A barrier that rests on an extended curve is rough. Searching 61 defects again, with three times the random moves, found a lower state at 7 of their 183 stable charges (4%).", "definitions": "Q is the mass-weighted distance along the straight line from the higher charge's minimum (x = 0) to the lower's (x = 1). A charge's relaxation energy is its energy at the other's structure above its own minimum. Its phonon energy is from the cell's curvature along Q about that minimum, and its Huang–Rhys factor counts the phonons in its relaxation. A barrier on the curves is the least classical energy at which the two states meet, with the carrier at its band's edge. Tunnelling or a crossing off the line can make a real activation energy far lower, and a repulsive centre's field adds to it. Marcus's is (released − λ)²/4λ, for the mean relaxation energy λ, where the two are within twofold. A capture is inverted if it releases more than the final charge's relaxation energy. Light's energies are vertical ones, between the level and that band's edge. They're given where they lie in the gap and both charges keep the carrier on the defect, and don't show that it glows. A width is at half height, for a Gaussian. It takes one vibration along the line for all those in the cell, and so is narrower than they would give wherever soft and stiff ones both take part. A cross-section is for direct capture by many phonons alone, into one final structure, and is the coefficient over √(3kT/m), with the density-of-states mass. It leaves out capture through excited or hydrogen-like states, other vibrations, Auger capture and light, so a real one can be far larger. The carrier is taken to be in its band, though many oxides trap holes by themselves. A host's atom between the sites, with an empty site beside it, has sometimes just swung aside by about 1 Å, with its bonds whole. A small v is a vacancy.", "notes_with_values_in_HSE06_unless_they_name_another_method": ["In this host HSE06 traps a hole with no defect, about 0.24 eV from its band's edge. So a defect binds one only by as much as its level is deeper than that.", "Some of these results are doubtful; see the notes after them."], "band_gap_eV": {"HSE06": 4.21, "DD-r²SCAN": 5.54, "HISS": 5.39, "r²SCAN": 3.02}, "level_above_valence_band_eV": {"HSE06": 2.9, "DD-r²SCAN": 3.76, "HISS": 3.63, "r²SCAN": 2.1}, "distance_between_the_minima_u½Å": {"HSE06": 2.16, "DD-r²SCAN": 2.19, "HISS": 2.23, "r²SCAN": 2.09}, "longest_move_of_an_atom_Å": {"HSE06": 0.12, "DD-r²SCAN": 0.12, "HISS": 0.12, "r²SCAN": 0.12}, "part_of_each_relaxation_energy_from_ions_beyond_the_cell_eV": 0.3, "states": [{"charge": -1, "net_spin_μB": 1, "structure_in_HSE06": "One Ca lies on a 6-fold site of Ga, with 5 O at 2.16 to 2.31 Å and 1 N at 2.43 Å. One N lies on a 4-fold site of O, with 3 Ga at 1.89 to 2.03 Å and 1 Ca at 2.43 Å. Those two atoms are 2.43 Å apart.", "relaxation_energy_eV": {"HSE06": 1.08, "DD-r²SCAN": 1.14, "HISS": 1.18, "r²SCAN": 0.97}, "phonon_energy_meV": {"HSE06": 37, "DD-r²SCAN": 38, "HISS": 38, "r²SCAN": 36}, "Huang_Rhys_factor": {"HSE06": 25.0, "DD-r²SCAN": 26.0, "HISS": 27.0, "r²SCAN": 22.0}}, {"charge": -2, "net_spin_μB": 0, "structure_in_HSE06": "One Ca lies on a 6-fold site of Ga, with 5 O at 2.18 to 2.34 Å and 1 N at 2.30 Å. One N lies on a 4-fold site of O, with 3 Ga at 1.81 to 1.92 Å and 1 Ca at 2.30 Å. Those two atoms are 2.30 Å apart.", "relaxation_energy_eV": {"HSE06": 1.11, "DD-r²SCAN": 1.16, "HISS": 1.2, "r²SCAN": 1.02}, "phonon_energy_meV": {"HSE06": 39, "DD-r²SCAN": 40, "HISS": 40, "r²SCAN": 38}, "Huang_Rhys_factor": {"HSE06": 24.0, "DD-r²SCAN": 25.0, "HISS": 26.0, "r²SCAN": 23.0}}], "electron_capture": {"reaction": "Ca_Ga–N_O(-1) + e⁻ → Ca_Ga–N_O(-2)", "centre": "repulsive", "energy_released_eV": {"HSE06": 1.31, "DD-r²SCAN": 1.78, "HISS": 1.77, "r²SCAN": 0.92}, "barrier_on_the_curves_eV": {"HSE06": 0.01, "DD-r²SCAN": 0.08, "HISS": 0.07, "r²SCAN": 0.0}, "Marcus's_barrier_eV": {"HSE06": 0.01, "DD-r²SCAN": 0.09, "HISS": 0.07, "r²SCAN": 0.0}, "emitted_light_eV": {"HSE06": 0.2, "DD-r²SCAN": 0.62, "HISS": 0.57}, "absorbed_light_that_frees_the_carrier_eV": {"HSE06": 2.39, "DD-r²SCAN": 2.92, "HISS": 2.94, "r²SCAN": 1.9}, "direct_multiphonon_cross_section_at_300_K_cm²": {"HSE06": 3e-17, "DD-r²SCAN": 5e-18, "HISS": 7.5e-18, "r²SCAN": 3e-17}, "its_range_among_the_hybrids_in_decades": 0.8, "in_HSE06": {"coupling_eV_per_u½Å": 0.015, "coupling_taken_at": "Ca_Ga–N_O(-2)", "Sommerfeld_factor_at_300_K": 0.029, "coefficient_at_300_K_cm³_per_s": 6.7e-10, "cross_section_cm²": {"150 K": 1.1e-17, "450 K": 4.3e-17}, "its_activation_energy_near_300_K_eV": 0.03}}, "hole_capture": {"reaction": "Ca_Ga–N_O(-2) + h⁺ → Ca_Ga–N_O(-1)", "centre": "attractive", "energy_released_eV": {"HSE06": 2.9, "DD-r²SCAN": 3.76, "HISS": 3.63, "r²SCAN": 2.1}, "barrier_rests_on_an_extended_curve_in": "r²SCAN", "Marcus's_barrier_eV": {"HSE06": 0.75, "DD-r²SCAN": 1.48, "HISS": 1.25, "r²SCAN": 0.3}, "emitted_light_eV": {"HSE06": 1.82, "DD-r²SCAN": 2.62, "HISS": 2.45, "r²SCAN": 1.13}, "its_width_at_0_K_eV": {"HSE06": 0.54, "DD-r²SCAN": 0.56, "HISS": 0.56, "r²SCAN": 0.5}, "absorbed_light_that_frees_the_carrier_eV": {"HSE06": 4.01, "DD-r²SCAN": 4.93, "HISS": 4.82}, "doubts_on_the_cross_section": "An attractive centre often captures much faster through its hydrogen-like states.", "direct_multiphonon_cross_section_at_300_K_cm²": {"HSE06": 4.5e-21, "DD-r²SCAN": "under 1e-24", "HISS": "under 1e-24", "r²SCAN": 4.7e-17}, "in_HSE06": {"coupling_eV_per_u½Å": 0.013, "coupling_taken_at": "Ca_Ga–N_O(-1)", "Sommerfeld_factor_at_300_K": 56.0, "coefficient_at_300_K_cm³_per_s": 2.7e-14, "cross_section_cm²": {"150 K": 8.8e-22, "450 K": 3.9e-20}, "its_activation_energy_near_300_K_eV": 0.11}}, "agreement_between_methods": {"the_level_lies": {"in the gap's upper half": "HSE06, DD-r²SCAN, HISS and r²SCAN"}, "the_lower_barrier_on_the_curves_is": {"the electron's": "HSE06, DD-r²SCAN, HISS and r²SCAN"}, "the_electron's_capture_is": {"inverted": "HSE06, DD-r²SCAN and HISS", "not inverted": "r²SCAN"}, "the_hole's_capture_is": {"inverted": "HSE06, DD-r²SCAN, HISS and r²SCAN"}, "range_of_λ_among_the_hybrids_as_percent_of_its_mean": 8}, "atoms_in_HSE06": {"orbital_that_takes_the_carrier": "By Löwdin's projections at x = 0.5 and one k-point, which can make like atoms differ, it has 76% on N1 (mostly p), and 1% on the half of the atoms that is furthest from the defect.", "bonds_and_near_distances_that_change_most_Å_from_-1_to_-2": ["Ca1–N1 2.427 → 2.301", "Ga3–N1 2.031 → 1.920", "Ga2–N1 1.985 → 1.892", "Ga2–O4 2.027 → 2.120", "Ga1–N1 1.888 → 1.812", "Ga3–O6 2.115 → 2.180"], "columns": "atom | place at x = 0, in Å from the defect's middle | move to x = 1, in Å | moments at x = 0 and 1, in μB | Bader charges likewise", "nearest_atoms": ["Ca1 | 0.06 0.89 -0.82 | -0.01 -0.02 0.02 | 0.05 0.00 | 1.57 1.56", "N1 | -0.06 -0.89 0.82 | 0.00 0.06 -0.07 | 0.76 0.00 | -1.21 -1.70", "Ga1 | -1.49 -0.66 2.03 | 0.09 -0.01 -0.08 | 0.03 0.00 | 1.91 1.88", "Ga2 | 1.81 -0.61 1.40 | -0.12 -0.04 0.01 | 0.02 0.00 | 2.00 1.97", "Ga3 | 0.05 -2.20 -0.73 | 0.00 0.06 0.07 | 0.02 0.00 | 2.01 1.98", "O1 | -2.08 0.87 -1.08 | -0.02 0.02 -0.03 | 0.00 0.00 | -1.37 -1.37", "O2 | 0.52 2.67 -1.99 | 0.01 0.02 -0.01 | 0.01 0.00 | -1.36 -1.37", "O3 | 0.53 -0.89 -2.01 | 0.04 -0.01 -0.03 | 0.00 0.00 | -1.37 -1.37", "O4 | 2.12 0.90 0.09 | 0.01 0.04 0.00 | 0.00 0.00 | -1.37 -1.37", "O5 | -0.08 2.56 0.77 | 0.00 0.03 0.00 | 0.00 0.00 | -1.36 -1.36", "O6 | -0.12 -3.73 0.71 | 0.01 -0.07 0.03 | 0.02 0.00 | -1.34 -1.35"]}, "curves_in_HSE06": {"columns": "x | Q in u½Å | the cell's energy in eV above its own minimum, of Ca_Ga–N_O(-1) | of Ca_Ga–N_O(-2). Brackets mark a point that the curve leaves out, as one charge's electrons are changing their state there or before it, and a dash one that wasn't obtained.", "points": ["-1.89 | -4.08 | 2.590 | (5.744)", "-1.38 | -2.97 | 1.393 | 4.154", "-0.89 | -1.92 | 0.594 | 2.751", "-0.43 | -0.92 | 0.137 | 1.609", "0.00 | 0.00 | 0.000 | 0.811", "0.25 | 0.54 | 0.048 | 0.463", "0.50 | 1.08 | 0.194 | 0.208", "0.75 | 1.62 | 0.438 | 0.053", "1.00 | 2.16 | 0.781 | 0.000", "1.41 | 3.04 | 1.550 | 0.145", "1.83 | 3.94 | 2.580 | 0.607", "2.25 | 4.84 | (3.722) | 1.407", "2.68 | 5.78 | – | 2.608"]}, "host_crystal": {"primitive_cell_Å": ["0.0000 3.0398 0.0000", "-1.3888 0.0000 5.6410", "6.1283 -1.5199 0.0022"], "supercell_matrix": [[-2, -2, -1], [-4, 1, 0], [1, -1, -2]], "nearest_image_Å": 12.6, "means_over_directions_in_r²SCAN": {"optical_permittivity": 3.78, "static_permittivity": 11.0, "mean_longitudinal_optical_phonon_meV": 80}, "masses_of_one_band_and_valley_in_HSE06": {"electron": {"density_of_states": 0.27, "harmonic_mean": 0.27}, "hole": {"density_of_states": 3.7, "harmonic_mean": 3.6}}}, "notes_on_the_results": {"notes_with_values_in_HSE06_unless_they_name_another_method": ["This Ca_Ga–N_O(-1) lies 0.04 eV above the lowest that was found at that charge, which lies on site 2 of Ga's 2 kinds (6 O at a mean 2.00 Å in the crystal) and site 3 of O's 3 kinds (3 Ga at a mean 1.87 Å in the crystal). The level between the two charges' lowest states, which needs a change of site, is at 2.94 eV from the valence band's edge.", "In the search for starts this pair at -1 and -2 lay above its separated parts at every Fermi level, so there it isn't bound, and would last only while they can't move.", "When the lowest Ca_Ga–N_O(-1) was given an electron, it relaxed to a state 0.88 eV above the lowest Ca_Ga–N_O(-2), which lies on site 2 of Ga's 2 kinds (6 O at a mean 2.00 Å in the crystal) and site 2 of O's 3 kinds (4 Ga at a mean 2.01 Å in the crystal)."]}, "run_times": ["HSE06 relaxation and search for lower electronic states in our DFT code, 4 runs (170 atoms): 23 to 45 s each on one H100.", "HSE06 in our DFT code: both charges' relaxations, the points of both curves, and the searches for lower electronic states (170 atoms): 216 s on one H100.", "HSE06 relaxation of the perfect supercell, and band edges in the primitive cell, in our DFT code (170 atoms): 19 s on one H200.", "HSE06 electron–phonon couplings with the band edges in our DFT code (170 atoms): 158 s on one H100.", "DD-r²SCAN in our DFT code: both charges' relaxations, the points of both curves, and the searches for lower electronic states (170 atoms): 298 s on one H100.", "DD-r²SCAN relaxation of the perfect supercell, and band edges in the primitive cell, in our DFT code (170 atoms): 17 s on one H200.", "HISS in our DFT code: both charges' relaxations, the points of both curves, and the searches for lower electronic states (170 atoms): 294 s on one H100.", "HISS relaxation of the perfect supercell, and band edges in the primitive cell, in our DFT code (170 atoms): 51 s on one H200.", "r²SCAN in our DFT code: both charges' relaxations, the points of both curves, and the searches for lower electronic states (170 atoms): 910 s on 32 vCPUs (Intel Xeon 6975P-C).", "r²SCAN relaxation of the perfect supercell, and band edges in the primitive cell, in our DFT code (170 atoms): 20 s on 32 vCPUs (AMD EPYC)."]}